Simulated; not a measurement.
{"formula": "ScPt2Al", "space_group": "Fm-3m", "property": "phonon spectrum", "method": {"name": "harmonic phonons by finite displacements in r²SCAN", "program": "Our DFT code for the forces and phonopy 4.13 for the interpolation, with our own scripts for the force constants and sums", "known_error": "In our tests of r²SCAN, 11 of 136 crystals with a measured structure had an imaginary mode, and in 7 crystals whose lowest mode was at 20i to 73i cm⁻¹, VASP's lay within 9 cm⁻¹ of it."}, "notes": ["The force constants are from frozen waves at 6 distinct wavevectors, on a superlattice that is at least 12 Å across.", "The electrons are smeared by 0.15 eV, which weakens any anomaly that comes from the Fermi surface.", "The zone's boundary is listed only where a wave doubles the cell.", "In a metal an imaginary mode can depend on the functional: in our test on a compound without moments, one of about 70i cm⁻¹ in r²SCAN was a real 75 in PBEsol.", "The k-points can move a metal's low modes far: in our tests a denser mesh raised one by half in one metal, and made a large imaginary one real in another.", "The dispersion's lines are in the reciprocal axes of the conventional cell, and run from Γ up to the wave that doubles the primitive cell. A point with * is interpolated, which is least sure for the lowest branches, and can make a real mode imaginary. A mode with * that lies below the lowest calculated one may be the interpolation's own error.", "A negative frequency is an imaginary one.", "Wavevectors q are in the reciprocal axes of the conventional cell.", "The values leave out spin–orbit coupling."], "caution": "Some of these results are doubtful; see the notes after them.", "values": {"has_imaginary_modes": true, "most_imaginary_frequency_cm-1": -43, "most_imaginary_at": "q = (1/2, 1/2, 0)", "highest_frequency_cm-1": 326, "optical_frequencies_at_gamma_cm-1": [61, 61, 61, 192, 192, 192, 281, 281, 281], "frequencies_at_zone_boundary_cm-1": {"L": [-39, -39, 59, 59, 69, 73, 226, 226, 246, 247, 247, 268], "X": [37, 52, 52, 68, 68, 108, 177, 206, 206, 264, 264, 326]}, "dispersion_cm-1": {"(ζ, 0, 0)": {"ζ = 0": [0, 0, 0, 61, 61, 61, 192, 192, 192, 281, 281, 281], "ζ = 1/4*": [20, 20, 34, 49, 69, 69, 192, 192, 213, 269, 278, 278], "ζ = 1/2": [24, 34, 34, 64, 78, 78, 195, 195, 230, 269, 272, 272], "ζ = 3/4*": [27, 44, 44, 75, 75, 94, 195, 202, 202, 266, 266, 310], "ζ = 1": [37, 52, 52, 68, 68, 108, 177, 206, 206, 264, 264, 326]}, "(ζ, ζ, 0)": {"ζ = 0": [0, 0, 0, 61, 61, 61, 192, 192, 192, 281, 281, 281], "ζ = 1/4*": [-35, 15, 51, 54, 65, 76, 192, 202, 223, 264, 272, 277], "ζ = 5/12*": [-45, 8, 47, 67, 71, 80, 193, 217, 233, 258, 266, 279], "ζ = 1/2": [-43, 18, 47, 71, 72, 78, 193, 224, 225, 252, 276, 283], "ζ = 3/4*": [29, 52, 54, 60, 62, 96, 186, 210, 217, 256, 276, 310], "ζ = 1": [37, 52, 52, 68, 68, 108, 177, 206, 206, 264, 264, 326]}, "(ζ, ζ, ζ)": {"ζ = 0": [0, 0, 0, 61, 61, 61, 192, 192, 192, 281, 281, 281], "ζ = 1/8*": [-16, -16, 38, 61, 61, 67, 195, 195, 203, 275, 278, 278], "ζ = 1/4*": [-29, -29, 49, 61, 61, 80, 203, 203, 228, 264, 269, 269], "ζ = 3/8*": [-36, -36, 58, 60, 60, 80, 216, 216, 242, 257, 257, 265], "ζ = 1/2": [-39, -39, 59, 59, 69, 73, 226, 226, 246, 247, 247, 268]}}, "density_of_states": {"bin_width_cm-1": 20, "percent_of_modes": [3, 6, 12, 17, 6, 0, 0, 0, 0, 7, 11, 7, 6, 12, 5, 2, 0], "percent_imaginary": 6.4}, "mean_frequency_cm-1": null, "zero_point_energy_meV_per_atom": null, "vibrational_entropy_J_per_K_mol_atoms": null, "isochoric_heat_capacity_J_per_K_mol_atoms": null}, "structure": {"cell": {"a": 6.351}, "sites": [["Sc", "4a", 0, 0, 0], ["Pt", "8c", 0.25, 0.25, 0.25], ["Al", "4b", 0.5, 0.5, 0.5]], "relaxed_in": "r²SCAN", "starting_structure": "a calculated one from the Materials Cloud three-dimensional crystals database, as copied in the data set Massive Atomic Diversity"}, "ground_state": {"method": "r²SCAN", "program": "our DFT code", "energy_above_hull_meV_per_atom": 80, "magnetic_order": "none"}, "notes_on_the_results": {"notes": ["The imaginary modes weren't calculated again with more k-points, although too few can make one where the bands are steep.", "There are imaginary modes at 2 of the 6 wavevectors that were calculated. The lowest calculated mode is 43i cm⁻¹ at q = (1/2, 1/2, 0). It has 91% of its kinetic energy on Pt, and moves the atoms mostly across the wavevector. Pt moves furthest. So the crystal, as calculated, would distort at 0 K, unless zero-point motion prevents it. Heat can make such a structure stable, which harmonic phonons can't show.", "The sums over the modes don't count as values, since they need every mode to be real. With every imaginary mode, which is 6.4% of all, taken as a real one of the same size, the sums over the zone give a mean frequency of 148 cm⁻¹, a zero-point energy of 27.5 meV per atom, and at 298 K an entropy of 42.3 and a heat capacity of 23.5 J/(K·mol of atoms). The lowest gap in the spectrum runs from 108 to 177 cm⁻¹.", "The remaining notes are on the crystal's structure and ground state.", "Another structure of this formula, one from OQMD in space group P6_3/mmc, lies 65 meV per atom below the crystal."]}, "run_times": {"this_property": ["Our DFT code, r²SCAN single point, 3 runs (4 atoms, 3,456 k-points): 15 s to 2.6 min each on 4 vCPUs (Intel Xeon), summing to 5.5 min.", "Our DFT code, r²SCAN single point, 9 runs: from 38 s (8 atoms, 1,728 k-points) to 2.5 min (16 atoms, 864 k-points) on 16 vCPUs, summing to 12 min.", "phonopy, phonon spectrum and thermal properties from given force constants (4 atoms): 2 s on 4 vCPUs (AMD EPYC).", "phonopy, phonon density of states from given force constants (4 atoms): 2 s on 4 vCPUs (AMD EPYC).", "phonopy, phonon dispersion from given force constants (4 atoms): 2 s on 4 vCPUs (AMD EPYC).", "Together these used 3.7 vCPU-hours."]}}